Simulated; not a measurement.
{"material": "PtBi", "family": "compounds of solder joints and wire bonds", "design": {"compound": "PtBi", "pad": "Pt", "solder": "Bi"}, "formula": "PtBi", "started_from": "a measured structure of the plain compound (Wyckoff, Crystal Structures, volume 1, 1963; Crystallography Open Database 9008911)", "space_group_of_that_start": "P6_3/mmc", "method": "r²SCAN, at 0 K, with the cell and atoms relaxed and without spin–orbit coupling", "check_against_measurements": {"summary": "For plain compounds the change of volume passed its check against diffraction, where differences between two missed by 1.6 percentage points (root mean square, 106 crystals), or 2.1 for those of Fe and Co (19). Differences in the heat missed calorimetry's by 11 kJ for each mole of atoms on 44 crystals, and by 9 on 8 of Fe and Co. Young's modulus was compared with measurements on 15, one of them calculated in another structure, while Fe₃Al, tried later, gave no value. The energy above rivals is unchecked.", "properties": {"change of volume": {"bar": "met", "least_change_taken_as_resolved": "2.2 percentage points"}, "heat of reaction": {"bar": "missed, with an error in a change of 11 kJ for each mole of atoms, against a bar of 8 and 27 for predicting no change", "least_change_taken_as_resolved": "11.1 kJ/mol of atoms"}, "Young's modulus": {"bar": "missed, with an error in a ratio of a factor of 1.33, against a bar of 1.22 and 1.58 for predicting no change", "least_change_taken_as_resolved": "34%"}}}, "warnings": "The compound is in the lowest of the ordered structures that were tried, which isn't always the one that is known, and it may form only when hot or under pressure. Most measured compounds of Cu, Ni, Fe and Co give out more heat than is calculated, so a positive heat needn't mean that one doesn't form. The rivals are the elements and a list of binary compounds, calculated in the same way, with no solid solutions or ternary compounds. Phonons aren't tested.", "volume_change_on_forming_from_the_solid_elements_percent": -11.74, "heat_of_formation_kJ_per_mole_of_atoms": -26.8, "energy_above_its_rivals_kJ_per_mole_of_atoms": -6.81, "rivals_lowest_mixture_by_shares_of_the_atoms": {"Pt": 0.25, "PtBi2": 0.75}, "largest_move_of_an_atom_on_relaxing_angstrom": 0.0, "largest_strain_of_the_cells_shape_percent": 0.4, "passes_the_test_of_stability": true, "test_of_stability": "On relaxing, no atom moves by over 0.6 Å and the cell's shape strains by at most 12%. The crystal also lies at most 5 kJ for each mole of atoms above its rivals, or, if the compound without additives already lies above its own rivals, at most 5 kJ more than that.", "volume_cubic_angstrom_per_atom": 23.013, "density_g_per_cm3": 14.578, "structure_before_relaxing": {"cell_angstrom": [[4.315, 0.0, 0.0], [-2.1575, 3.7369, 0.0], [0.0, 0.0, 5.49]], "symbols": ["Pt", "Pt", "Bi", "Bi"], "fractional_positions": [[0.0, 0.0, 0.0], [0.0, 0.0, 0.5], [0.33333, 0.66667, 0.25], [0.66667, 0.33333, 0.75]]}, "structure_after_relaxing": {"cell_angstrom": [[4.3795, -0.0, 0.0], [-2.1897, 3.7927, -0.0], [-0.0, 0.0, 5.5419]], "symbols": ["Pt", "Pt", "Bi", "Bi"], "fractional_positions": [[0.0, 0.0, 0.0], [0.0, 0.0, 0.5], [0.33333, 0.66667, 0.25], [0.66667, 0.33333, 0.75]]}, "hill_moduli_GPa": {"young": 88.8, "bulk": 118.7, "shear": 32.3}, "elastic_constants_in_the_relaxed_structures_axes_GPa": [[152.8, 104.3, 86.6, -0.0, 0.0, -0.0], [104.3, 152.8, 86.6, -0.0, 0.0, -0.0], [86.6, 86.6, 213.4, 0.0, 0.0, -0.0], [-0.0, -0.0, 0.0, 32.2, -0.0, 0.0], [0.0, 0.0, 0.0, -0.0, 32.2, 0.0], [-0.0, -0.0, -0.0, 0.0, 0.0, 24.3]], "elasticity": "Voigt order xx, yy, zz, yz, xz, xy, with engineering shears, from stresses under strains of about 1% with the atoms relaxed. The moduli are Hill's means for random grains.", "run_times": ["r²SCAN relaxation of the cell, 2 runs (4 atoms): 32 to 34 s each on 4 vCPUs (AMD EPYC).", "r²SCAN relaxation in a strained cell, 3 runs (4 atoms): 20 to 40 s each on 16 vCPUs (AMD EPYC).", "r²SCAN relaxation in a strained cell, 2 runs (4 atoms): 19 s each on 4 vCPUs (AMD EPYC).", "r²SCAN bands in the DFT code (4 atoms): 6 s on 16 vCPUs (AMD EPYC)."]}